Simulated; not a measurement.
{"formula": "SrMgIr2Ga2", "space_group": "P-3m1", "property": "electric field gradients and quadrupole couplings", "method": {"name": "r²SCAN", "program": "dft", "known_error": "These runs use's own PAW data, which differ from the ground state's."}, "notes": ["The gradients are for atoms at rest. Vzz is the tensor's principal value of largest size. A coupling is the size of eQVzz/h, for the isotope's tabulated quadrupole moment Q (Stone, IAEA, INDC(NDS)-0833, 2021).", "Spin–orbit coupling is left out, which can move the gradients at and beside Ir. In our tests it moved some heavy elements' by next to nothing, and Bi's in Bi₂Se₃ by over half."], "caution": "Some of these results are doubtful; see the notes after them.", "values": {"sites": {"Sr": {"Vzz_1e21_V_per_m2": -3.9, "asymmetry": 0.0, "isotope": "87Sr", "quadrupole_coupling_size_MHz": 28.8, "highest_NQR_line_MHz": 4.8}, "Mg": {"Vzz_1e21_V_per_m2": 1.65, "asymmetry": 0.0, "isotope": "25Mg", "quadrupole_coupling_size_MHz": 7.96, "highest_NQR_line_MHz": 2.39}, "Ir": {"Vzz_1e21_V_per_m2": -1.32, "asymmetry": 0.0, "Vzz_axis": "along c (towards a neighbouring Ga)", "isotope": "191Ir", "quadrupole_coupling_size_MHz": 26.0, "highest_NQR_line_MHz": 13.0}, "Ga": {"Vzz_1e21_V_per_m2": 5.52, "asymmetry": 0.0, "isotope": "69Ga", "quadrupole_coupling_size_MHz": 22.8, "highest_NQR_line_MHz": 11.4}}}, "structure": {"cell": {"a": 4.309, "c": 7.313}, "sites": [["Sr", "1a", 0, 0, 0], ["Mg", "1b", 0, 0, 0.5], ["Ir", "2d", "1/3", "2/3", 0.3468], ["Ga", "2d", "1/3", "2/3", 0.7008]], "relaxed_in": "r²SCAN", "starting_structure": "a calculated one from the Alexandria database"}, "ground_state": {"method": "r²SCAN", "program": "dft", "energy_above_hull_meV_per_atom": 23, "magnetic_order": "none"}, "notes_on_the_results": {"notes": ["By Löwdin's projections in the DFT code, Ir's d orbitals hold 8.31 electrons, and dxy + dx²−y² − (dxz + dyz)/2 − dz² is +0.03, with z along the axis of Vzz. These counts move charge from anions to cations, so they compare only between sites with like neighbours, and to about 0.03 electron. A positive imbalance makes Vzz more positive, but uneven p orbitals, which aren't counted, often outweigh it.", "The gradient at Ir is less sure than the known error says.", "At Sr, Mg and Ga, a coarser mesh of k-points may change the gradient by up to a quarter, or by 0.04 × 10²¹ V/m² where it is small."]}, "run_times": {"this_property": ["r²SCAN single point with electric field gradients (6 atoms, 3,600 k-points): 48 s on 4 vCPUs (Intel Xeon).", "r²SCAN single point with electric field gradients on a coarser k-mesh as a check (6 atoms, 1,944 k-points): 32 s on 4 vCPUs (Intel Xeon).", "r²SCAN single point (6 atoms, 972 k-points): 19 s on 4 vCPUs (AMD EPYC).", "Together these used 6.6 vCPU-minutes."]}}